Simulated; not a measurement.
{"formula": "Ca2NbMoO6", "space_group": "C2/m", "property": "surface energy and band edges", "of": {"face": "(1 0 0)", "terminations": ["2 O, with NbMo at 0.47 Å beneath it as cut", "Ca2O2, with 2 O at 1.50 Å beneath it as cut"]}, "method": {"name": "r²SCAN+U (U = 2.7 eV on Mo) on a slab, with HSE06 for the band edges that are marked so", "program": "dft", "known_error": "Magnets with a gap are untested, and on ten faces of other crystals ionisation energies were on average 0.8 eV too low in r²SCAN and 0.4 eV off in HSE06, and up to 1.7 and 1.1 too low. No slab in those tests had a U."}, "notes": ["The slab was started in the crystal's magnetic order, and no other was tried at the face.", "The band edges are the crystal's own, and leave out the face's states in the gap, which either side may hold.", "The moments are sizes, for each element's outermost atoms, however deep those lie. Each is within a sphere whose radius is about 0.4 of its atom's shortest bond, so a change in that bond at the face changes the value by that alone.", "The cut breaks 12.7 Ca–O (2.41 to 2.42 Å), 3.2 Mo–O (2.12 Å) and 3.2 Nb–O (1.99 Å) bonds per nm², for the two new faces together.", "The slab's two sides differ, so its energy and stress are their means, and any pair of numbers is in the order of the terminations.", "With a U, the d or f electrons at a face may have several states, and no other was sought.", "The slab is bare and stoichiometric. A learned potential (PET-OMat) chose its cut and starting positions, from which r²SCAN+U relaxed it, with its middle held. A reconstruction may have been missed.", "The remaining notes are on the crystal's structure and ground state.", "A non-collinear magnetic order, of which none was calculated, may be lower.", "The gap in r²SCAN+U may be too narrow, but a U on Mo or W can also open a gap in a crystal that is really a metal.", "r²SCAN+U can choose the wrong magnetic order, or give one to a crystal that really has none."], "caution": "Some of these results are doubtful; see the notes after them.", "values": {"mean_surface_energy_J_per_m2": null, "ionisation_energy_eV": [4.53, 3.04], "electron_affinity_eV": [2.59, 1.1], "ionisation_energy_hse06_eV": [4.37, 2.81], "electron_affinity_hse06_eV": [2.52, 0.96], "filled_surface_states_above_valence_top_eV": 0.16, "mean_tensile_surface_stress_averaged_over_directions_N_per_m": 0.9, "outer_atoms_move_out_from_slab_middle_A": [{"O": -0.19}, {"O": 0.0, "Ca": -0.22}], "moment_within_spheres_of_topmost_atoms_μB": [{"Mo": 1.6}, {"Mo": 1.63}], "their_moment_within_spheres_in_the_crystal_μB": [{"Mo": 1.65}, {"Mo": 1.65}]}, "structure": {"cell": {"a": 9.619, "b": 5.617, "c": 5.599, "beta": 125.11}, "sites": [["Ca", "4i", 0.2505, 0, 0.772], ["Nb", "2a", 0, 0, 0], ["Mo", "2d", 0, 0.5, 0.5], ["O", "4i", 0.2403, 0, 0.3474], ["O", "8j", 0.0598, 0.2451, 0.8186]], "relaxed_in": "r²SCAN+U (U = 2.7 eV on Mo)", "starting_structure": "a calculated one from the Alexandria database", "slab": {"atoms": 100, "thickness_A": 19.7, "surface_cell": {"a": 7.93, "b": 7.93, "gamma": 90.2}}}, "ground_state": {"method": "r²SCAN+U", "program": "dft", "energy_above_hull_meV_per_atom": 0, "magnetic_order": "antiferromagnetic"}, "notes_on_the_results": {"notes": ["Relaxed in a learned potential, the crystal would itself distort in this face's cell. That may have lowered the surface energy by up to 0.16 J/m², so it isn't given as a value. The slab's free planes may have distorted too, so its other values are less sure.", "The surface stress isn't converged with thickness: a thinner slab gives 0.6 N/m."]}, "run_times": {"this_property": ["The learned potential PET-OMat, first guess at the structure, which DFT may not use (20 atoms): 7 s on 4 vCPUs (AMD EPYC).", "The learned potential PET-OMat, screening and relaxations of candidate slabs, 4 runs: from 87 s (at most 96 atoms, 1 face) to 7.5 min (at most 200 atoms, 3 faces) on 16 vCPUs (AMD EPYC), summing to 17 min.", "r²SCAN+U single point, 14 runs (spin-polarised): from 19 s (20 atoms, 4×4×4 k-mesh) to 11 min (100 atoms, 12 k-points, cell with vacuum) on 16 vCPUs, summing to 35 min.", "r²SCAN+U single point (100 atoms, 60 k-points, spin-polarised, cell with vacuum): 34 min on 32 vCPUs (Intel Xeon).", "r²SCAN+U relaxation in a fixed cell, 5 runs (spin-polarised, cell with vacuum): from 97 s (40 atoms, 9 k-points, 6 steps) to 9.8 min (100 atoms, 9 k-points, 9 steps) on 16 vCPUs (Intel Xeon), summing to 25 min.", "r²SCAN+U single point with band energies, 3 runs (spin-polarised): from 13 s (20 atoms, 36 k-points, bands at 1 k-point) to 8.6 min (100 atoms, 9 k-points, bands at 20 k-points, cell with vacuum) on 16 vCPUs (Intel Xeon), summing to 13 min.", "HSE06 single point with band energies (20 atoms, 36 k-points, bands at 4 k-points, spin-polarised): 83 s on 16 vCPUs (Intel Xeon).", "PBEsol+U single point (20 atoms, 12 k-points, spin-polarised): 11 s on 4 vCPUs (AMD EPYC).", "HSE06 single point (20 atoms, 36 k-points, spin-polarised): 3.5 min on 16 vCPUs (AMD EPYC).", "HSE06 single point, 2 runs (spin-polarised, cell with vacuum): 3.0 min (40 atoms, 9 k-points) and 3.5 min (60 atoms, 4 k-points) on 16 vCPUs (Intel Xeon).", "Together these used 45 vCPU-hours.", "These runs were for 4 cuts of its faces together."]}}